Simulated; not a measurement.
{"formula": "RbMg2Cd2Sb3", "space_group": "P-4m2", "property": "refractive index and optical absorption", "method": {"name": "r²SCAN+rVV10 by independent particles, moved to HSE06's gap, without excitons, local fields, phonons or spin–orbit coupling", "program": "dft", "known_error": "In our tests on 54 crystals with direct gaps over 1.2 eV, it missed the refractive index measured below the gap by 3% on average, while Abbe numbers were about a quarter too high, and absorption near the edge was often only half the measured."}, "notes": ["If p, d or f levels of Sb form a band edge, spin–orbit coupling mixes them, which can brighten a weak or forbidden transition, though not one that parity forbids, and can shrink the spread between polarisations.", "The remaining notes are on the crystal's structure and ground state.", "Without spin–orbit coupling, a narrow gap in r²SCAN+rVV10 of a compound of Sb, Te, Hg or Tl can be too wide as well as too narrow.", "With spin–orbit coupling a gap in r²SCAN+rVV10 is usually too narrow, so it needn't be nearer the real one than the gap without."], "caution": "Some of these results are doubtful; see the notes after them.", "values": {"refractive_index_at_long_wavelengths": 3.26, "electronic_permittivity": 10.6, "refractive_index_at_589_nm": 4.28, "refractive_index_at_589_nm_by_polarisation": {"across c": 4.14, "along c": 4.54}, "birefringence_at_long_wavelengths": 0.089, "birefringence_at_589_nm": 0.401, "abbe_number": null, "onset_of_direct_absorption_at_1_per_μm_eV": 1.52, "onset_above_band_gap_eV": 0.56, "onset_of_direct_absorption_at_10_per_μm_eV": 2.13, "direct_absorption_at_589_nm_per_μm": 8.6, "efficiency_of_an_ideal_solar_cell_0.5_μm_thick_by_direct_absorption_percent": 19.5}, "structure": {"cell": {"a": 4.673, "c": 11.228}, "sites": [["Rb", "1a", 0, 0, 0], ["Mg", "2g", 0, 0.5, 0.3349], ["Cd", "2g", 0, 0.5, 0.6655], ["Sb", "1d", 0, 0, 0.5], ["Sb", "2f", 0.5, 0.5, 0.1904]], "relaxed_in": "r²SCAN+rVV10", "starting_structure": "a calculated one from the Open Quantum Materials Database"}, "ground_state": {"method": "r²SCAN+rVV10", "program": "dft", "energy_above_hull_meV_per_atom": 0, "magnetic_order": "none"}, "notes_on_the_results": {"notes": ["Every transition is moved up by 0.14 eV, which makes the least direct gap 0.98 eV, as in HSE06. The band gap in HSE06 is 0.95 eV, and without phonons nothing is absorbed between the two.", "The transition across r²SCAN+rVV10's least direct gap, at Γ, is forbidden or nearly so: its Kane energy 2|p|²/m is under 0.01 eV. The first transition at that point whose mean Kane energy is 1 eV or more lies 0.45 eV higher.", "Direct absorption that is under 1 per μm, but can still matter in a thick piece, begins at the least direct gap of 0.98 eV.", "Some polarisation reaches 1 per μm at 1.43 eV, and at 1.56 eV all of them do, a spread of 0.13 eV. By axis, it is first reached at 1.56 eV across c and 1.43 eV along c.", "Up to 8 eV, the mean ε₂, smoothed by 0.1 eV, has a peak of 25 at 3.9 eV.", "Light of 589 nm lies above the direct gap, so the index there is the real part of a complex one, which we haven't tested and which can change fast with the wavelength. The mean index rises by 0.3786 from 656 to 486 nm, for an Abbe number of 8.7, which doesn't count, since the crystal absorbs at or near those wavelengths.", "Sunlight (AM1.5G) offers 50.8 mA/cm² above the band gap of 0.95 eV, of which a film 500 nm thick on a mirror, with no reflection at its front, absorbs 32.4. With only the radiative loss of a perfect absorber with that gap, a film's efficiency would be 19.5%.", "Spin–orbit coupling, which is left out, narrows the least direct gap by 0.18 eV, and may move the onsets by as much. The absorption at 589 nm could then be much stronger.", "The onsets share the error of HSE06's gap. In our tests on 27 semiconductors to which it gave under 1 eV, HSE06 missed the measured gap by 0.2 eV on average."]}, "run_times": {"this_property": ["HSE06 single point with band energies (8 atoms, 64 k-points, bands at 2 k-points): 23 s on 16 vCPUs (Intel Xeon).", "r²SCAN+rVV10 single point with independent-particle optics (8 atoms, 128 k-points, 101 bands, k·p interpolation between the k-points): 73 s on 4 vCPUs (Intel Xeon).", "r²SCAN+rVV10 single point with independent-particle optics (8 atoms, 128 k-points, 1 k-point for the optics, 14 empty bands): 40 s on 4 vCPUs (Intel Xeon).", "Together these used 14 vCPU-minutes."]}}